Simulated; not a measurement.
{"material": "amorphous Hf₉₀Ba₁₀ oxide", "nominal_atomic_percent": {"Ba": 3.45, "Hf": 31.03, "O": 65.52}, "how_its_cells_were_made": "The learned potential PET-MAD-S 1.6 cooled 6 melts of about 100 atoms (starting temperature 4200 to 4400 K) at 93 to 98 K/ps, with its pressure corrected to DFT's, to 45% of their starting temperature, and then to 300 K in a few ps. VASP, in r²SCAN+rVV10 without spin, then relaxed each glass's atoms and volume at 0 K. Springs kept the hot anions from pairing. So fast a quench leaves more disorder than a real glass has, and the composition may really crystallise or unmix.", "cell": "Number 1 of 6. One cell's values scatter about the glass's.", "atoms_in_the_cell": {"Ba": 3, "Hf": 31, "O": 65}, "structure": {"method": "A learned potential's quench, last relaxed in r²SCAN+rVV10 by our DFT code.", "cubic_cell_side_angstrom": 11.091, "positions_angstrom": {"Ba": [[4.63, 10.15, 6.48], [5.05, 2.18, 1.98], [9.66, 4.01, 9.91]], "Hf": [[10.62, 6.26, 5.94], [2.13, 10.57, 10.74], [8.54, 3.54, 6.55], [8.18, 0.57, 2.75], [10.13, 0.36, 10.57], [1.4, 5.18, 2.75], [8.14, 9.02, 0.28], [5.52, 3.07, 6.51], [8.03, 0.73, 7.7], [5.74, 7.78, 9.44], [2.68, 4.54, 7.48], [2.08, 1.4, 8.04], [3.59, 7.44, 1.39], [1.68, 7.45, 8.36], [2.73, 4.53, 10.65], [5.21, 10.96, 9.98], [9.37, 8.19, 8.48], [6.38, 8.74, 3.32], [1.22, 9.37, 5.8], [9.61, 7.2, 2.91], [3.07, 10.36, 2.62], [2.93, 2.25, 4.9], [10.39, 1.29, 5.01], [6.67, 5.78, 1.07], [5.98, 3.35, 9.75], [0.62, 2.1, 2.02], [6.88, 6.73, 5.98], [4.53, 5.07, 4.07], [8.87, 4.04, 3.09], [0.52, 7.95, 0.35], [8.98, 9.34, 5.36]], "O": [[2.81, 3.86, 3.63], [3.25, 6.24, 2.91], [8.84, 1.27, 9.41], [4.45, 8.78, 2.67], [10.53, 8.01, 4.69], [4.01, 1.7, 6.62], [9.67, 4.98, 7.25], [6.35, 9.43, 10.64], [6.89, 4.68, 5.93], [2.1, 6.3, 0.48], [4.65, 3.72, 8.29], [7.42, 3.23, 8.29], [0.23, 9.97, 0.31], [10.67, 10.49, 5.61], [5.71, 6.8, 4.32], [0.01, 8.15, 7.21], [2.23, 8.87, 1.29], [10.15, 1.1, 2.93], [4.0, 10.68, 0.58], [2.92, 5.92, 9.04], [7.22, 4.63, 10.66], [8.53, 0.2, 4.72], [8.71, 7.42, 6.58], [5.89, 7.03, 7.6], [7.71, 2.48, 2.49], [0.8, 0.58, 9.43], [2.02, 3.35, 9.17], [1.8, 3.68, 1.16], [4.97, 3.07, 4.55], [1.79, 2.91, 6.59], [9.7, 1.83, 6.91], [10.56, 2.06, 0.41], [0.64, 5.48, 4.53], [4.01, 4.88, 6.04], [7.09, 1.9, 6.22], [4.54, 4.04, 11.09], [1.95, 8.73, 9.88], [0.38, 6.9, 2.22], [1.18, 5.81, 7.14], [8.54, 8.91, 3.32], [8.65, 10.85, 0.94], [2.6, 8.37, 6.89], [5.94, 1.63, 10.67], [7.0, 7.74, 1.64], [1.08, 1.83, 4.14], [5.81, 4.77, 2.48], [8.57, 5.59, 1.8], [6.19, 0.28, 8.25], [8.97, 5.81, 4.35], [3.36, 0.52, 9.3], [10.91, 7.18, 9.61], [9.66, 7.89, 0.95], [10.74, 3.96, 2.49], [9.39, 3.12, 4.77], [3.69, 0.72, 3.81], [1.91, 11.09, 6.64], [1.87, 0.59, 1.5], [6.42, 10.67, 2.83], [9.31, 9.64, 9.81], [7.82, 7.53, 9.68], [8.63, 9.9, 7.34], [4.58, 9.21, 8.9], [2.08, 9.5, 4.08], [5.04, 6.85, 0.06], [6.86, 8.84, 5.31]]}}, "density": {"method": "The volume that VASP's r²SCAN+rVV10 gave after the learned potential's quench.", "known_error": "It was 4% from the measured density (root mean square) in 45 oxide glasses and dense films.", "g_per_cm3": 8.5}, "thermal_conductivity": {"method": "Calculated by the harmonic theory of Allen and Feldman, in r²SCAN+rVV10 without spin, by our plane-wave PAW DFT code. That relaxed the cell's atoms again at its volume, to 0.003 eV/Å, and found its force constants by perturbation theory, at 500 eV and Γ. They were interpolated to 4×4×4 wavevectors, with the long-ranged forces of the Born charges. A mode's diffusivity sums its couplings to the others by the heat flux, and we gave that sum's delta function a Gaussian's standard deviation of 1.1 meV, which is four spacings of the lower half of the modes. The modes have Bose–Einstein statistics, and the structure is frozen at every temperature. Anharmonicity, the long free paths of sound waves, any electrons' heat and a film's interfaces are left out.", "known_error": "It usually reads low, and it failed its check on films. For about 55 bulk oxide glasses at room temperature, it gave a median 0.8 of the measured value, and 0.65 to 1.1 for eight in ten. About a quarter of those were measured as diffusivities, which we multiplied by our own heat capacities. For 19 oxide and nitride films the median was 0.8 too, but that range was 0.5 to 1.6, and it predicted the changes between one laboratory's films no better than assuming none. In–Zn and In–Ga–Zn oxides read 0.45 to 0.75, and no oxide of Hf or Zr could be checked. Other temperatures are nearly unchecked, and the cold values can be much lower still, as Si₃N₄'s was at 100 K.", "at_300_k_w_per_m_k": 0.768, "along_x_y_and_z_at_300_k_w_per_m_k": [0.745, 0.735, 0.824], "by_temperature_w_per_m_k": {"100 K": 0.402, "150 K": 0.539, "200 K": 0.64, "250 K": 0.714, "300 K": 0.768, "400 K": 0.835, "500 K": 0.873, "600 K": 0.896}}, "dielectric_response": {"method": "Perturbation theory in r²SCAN+rVV10 by our DFT code, on a shifted 2×2×2 mesh, with the ions' part from the harmonic modes at Γ. One soft mode can dominate that part in a cell.", "known_error": "These weren't themselves checked against measurements. In 356 oxide cells both constants were a median 2% above those of a method in VASP, whose static constant erred by about 25% against measured oxides. That one was 1.6 to 1.8 times too high for five of nine films with much La or Zr, and only 0.4 to 0.6 of the four highest measured constants, those of Nb₂O₅, SrTa₂O₆, LaLuO₃ and a bismuth borate.", "electronic_dielectric_constant": 4.03, "static_dielectric_constant": 16.4, "mean_born_charges_e": {"Ba": 2.83, "Hf": 4.89, "O": -2.46}}, "run_times": ["r²SCAN+rVV10 relaxation, perturbation theory with a field and Allen–Feldman sums in our DFT code (99 atoms): 705 s on 16 vCPUs (AMD EPYC)."]}